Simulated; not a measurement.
{"formula": "Sn5Te6", "space_group": "C2/m", "property": "Bader charges", "method": {"name": "r²SCAN+rVV10, with Bader's analysis of the density", "program": "our DFT code", "known_error": "In our tests on over 100 crystals, our DFT code's and VASP's mean charges of an element differed by 0.01 e in the median, and by about 0.3 e at most, in perchlorates, where our DFT code's match a calculation with all the electrons."}, "notes": ["A Bader charge is not an oxidation state: in a salt it's usually smaller, and in an alloy it also counts how the atoms share the space.", "Our own script averages the atoms' charges, and gives any maximum of the density on a bond between two like atoms of a non-metal or metalloid to those atoms.", "Electrons between the atoms, as in an electride, count as an atom's unless the density has a maximum there.", "The values leave out spin–orbit coupling."], "structure": {"cell": {"a": 7.529, "b": 13.087, "c": 7.614, "beta": 109.47}, "sites": [["Sn", "2a", 0, 0, 0], ["Sn", "4g", 0, 0.3253, 0], ["Sn", "4h", 0, 0.1609, 0.5], ["Te", "4i", 0.2528, 0, 0.7511], ["Te", "8j", 0.2454, 0.3352, 0.7455]], "relaxed_in": "r²SCAN+rVV10", "starting_structure": "a calculated one from the Alexandria database"}, "values": {"mean_charges_e": {"Sn": 0.71, "Te": -0.59}, "mean_basin_volumes_Å3": {"Sn": 24.3, "Te": 38.7}}, "ground_state": {"method": "r²SCAN+rVV10", "program": "our DFT code", "energy_above_hull_meV_per_atom": 14, "magnetic_order": "none"}, "run_times": {"this_property": ["Our DFT code, r²SCAN+rVV10 single point with Bader charges (11 atoms, 294 k-points): 17 s on 16 vCPUs (AMD EPYC)."]}}